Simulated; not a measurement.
{"formula": "Ca2YScS4", "space_group": "P2/m", "property": "plasma frequency and Fermi velocity", "method": {"name": "r²SCAN", "program": "The DFT code and BoltzTraP2 26.3.1", "known_error": "In our tests on 28 metals, its plasma frequencies missed the measured ones by 13% in the median and were mostly too high, most of all in the magnets Fe and FeSn, at 1.7 and 2.6 times the measured."}, "notes": ["BoltzTraP2 interpolated the bands from 6944 irreducible k-points. The sums over the Fermi surface are at 300 K, without spin–orbit coupling. The plasma frequency is Drude's, unscreened. All electrons are taken to have one mean free path λ, which isn't calculated. Correlations that make electrons heavier are left out."], "values": {"plasma_frequency_eV": 4.24, "rms_fermi_velocity_1e5_m_per_s": 6.14, "resistivity_times_mean_free_path_1e-16_ohm_m2": 17.6, "lowest_plasma_frequency_eV": 3.46, "highest_plasma_frequency_eV": 4.66, "resistivity_times_mean_free_path_along_best_axis_1e-16_ohm_m2": 14.9, "resistivity_times_mean_free_path_along_worst_axis_1e-16_ohm_m2": 24.8}, "structure": {"cell": {"a": 6.706, "b": 3.878, "c": 6.827, "beta": 109.13}, "sites": [["Ca", "1a", 0, 0, 0], ["Ca", "1e", 0.5, 0.5, 0], ["Y", "1f", 0, 0.5, 0.5], ["Sc", "1g", 0.5, 0, 0.5], ["S", "2m", 0.2543, 0, 0.7411], ["S", "2n", 0.2616, 0.5, 0.264]], "relaxed_in": "r²SCAN", "starting_structure": "a calculated one from the Alexandria database"}, "ground_state": {"method": "r²SCAN", "program": "dft", "energy_above_hull_meV_per_atom": 42, "magnetic_order": "none"}, "notes_on_the_results": {"notes": ["The plasma frequency is 4.66 eV along a, 4.50 along b and 3.46 normal to the ab plane, with a root mean square of 4.24. On their own k-mesh, these sums have 0.38 states per eV and atom at the Fermi level.", "The resistivity times λ is 14.9 × 10⁻¹⁶ Ω m² along a, 15.8 along b and 24.8 normal to the ab plane, with a harmonic mean of 17.6."]}, "run_times": {"this_property": ["r²SCAN single point with band energies, 11 runs (8 atoms, 250 k-points): from 6 s (bands at 126 k-points) to 47 s (bands at 2,315 k-points) on 16 vCPUs, summing to 3.5 min.", "BoltzTraP2, band interpolation and Boltzmann transport, 4 runs (8 atoms, 4 bands): from 3 s (126 irreducible k-points) to 28 s (2,403 irreducible k-points) on 4 vCPUs (AMD EPYC), summing to 43 s.", "BoltzTraP2, band interpolation and Boltzmann transport (8 atoms, 4 bands, 6,944 irreducible k-points): 1.9 min on 32 vCPUs (Intel Xeon).", "Together these used 2.0 vCPU-hours."]}}